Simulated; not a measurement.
{"formula": "RbKZn2Sb2", "space_group": "P-3m1", "property": "band gap under pressure", "method": {"name": "r²SCAN+rVV10, from cells of slightly less and more volume with the shape and atoms relaxed, at 0 K", "program": "dft", "known_error": "In our tests of r²SCAN on nine mostly stiff crystals without moments, the gap's dE/d ln V was on average 1.0 eV from the measured one and its dE/dP 7 meV per GPa, though a soft crystal's error per GPa can be many times that."}, "notes": ["The slopes leave out spin–orbit coupling, which can change them.", "The remaining notes are on the crystal's structure and ground state.", "Without spin–orbit coupling, a narrow gap in r²SCAN+rVV10 of a compound of Sb, Te, Hg or Tl can be too wide as well as too narrow.", "With spin–orbit coupling a gap in r²SCAN+rVV10 is usually too narrow, so it needn't be nearer the real one than the gap without."], "values": {"gap_slope_with_pressure_meV_per_GPa": 129, "gap_slope_with_log_volume_eV": -3.37, "least_direct_gap_slope_with_log_volume_eV": -3.37, "hydrostatic_bulk_modulus_GPa": 26.0}, "structure": {"cell": {"a": 4.519, "c": 10.738}, "sites": [["Rb", "1a", 0, 0, 0], ["K", "1b", 0, 0, 0.5], ["Zn", "2d", "1/3", "2/3", 0.2605], ["Sb", "2d", "1/3", "2/3", 0.7417]], "relaxed_in": "r²SCAN+rVV10", "starting_structure": "a calculated one from the Open Quantum Materials Database"}, "ground_state": {"method": "r²SCAN+rVV10", "program": "dft", "energy_above_hull_meV_per_atom": 0, "band_gap_eV": 1.0, "band_gap_with_spin_orbit_eV": 0.82, "magnetic_order": "none"}, "notes_on_the_results": {"notes": ["With 2% less and more volume (steps of 0.02 in ln V), and the shape and atoms relaxed, the pressure changes by +0.54 and −0.50 GPa, which is a bulk modulus of 26.0 GPa. Each 1% of volume changes a by 0.18% and c by 0.65%.", "The r²SCAN+rVV10 gap changes by +69 meV when squeezed and by −66 meV when stretched, so dE/d ln V is −3.37 eV and dE/dP is 129.4 meV per GPa.", "The gap stays direct, so the least direct gap has nearly the same slope."]}, "run_times": {"this_property": ["r²SCAN+rVV10 relaxation in a fixed cell, 5 runs (6 atoms, 243 k-points): from 3 s (1 step) to 8 s (3 steps) on 16 vCPUs (Intel Xeon), summing to 30 s.", "r²SCAN+rVV10 single point with band energies, 3 runs (6 atoms, bands at 33 k-points): from 13 s (75 k-points) to 14 s (144 k-points) on 4 vCPUs (Intel Xeon), summing to 40 s.", "Together these used 11 vCPU-minutes."]}}